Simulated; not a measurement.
{"fragment": "Al(CH3)2", "formula": "AlC2H6", "covered_by": "F*, 24 in the cell, or 17.2 a nm²", "face": "Al₃Ta(110)", "about": "Part of a network of reactions for the thermal atomic layer deposition of Al3Ta on itself. The slab was cut from the crystal at rev-vdW-DF2's lattice (a = 3.846, c = 8.550 Å), and is 8.1 Å thick, with its lowest 57% of atoms held and Al outermost. In rev-vdW-DF2 it had the lowest surface energy of 23 endings of 9 low-index faces that aren't polar, each in its smallest cell, at chemical potentials midway between those of the film's equilibria with its two neighbouring solids. In rev-vdW-DF2's tests of this slab with Cl, CO and an adatom, a finer k-mesh than the energies' moved an energy of adsorption by up to 0.01 eV (0.7%), a wider cell (where the site was the same) by 0.01 eV (0.6%), and more held layers by 0.04 eV (2.3%), where the percentages are of those energies' mean size.", "method": "Plane-wave PAW DFT in our DFT code. rev-vdW-DF2 made the structures and vibrations, from starts that learned potentials proposed, and r²SCAN+rVV10, optB88-vdW and RPBE are single points on those structures. optB88-vdW is close kin to rev-vdW-DF2, so their agreement shows little. RPBE has no dispersion, so it binds large fragments too weakly, to the slab and to each other. A star marks what is adsorbed. Energies are electronic, with no zero-point energy unless they say so. PET-MAD ran with D3 dispersion. The slab is Al66Ta18, with its lowest 48 atoms held, in a cell of 1.40 nm² by 27.5 Å, with a dipole correction. Its k-mesh is 2×2 shifted for structures and 3×3 for energies, which are extrapolated from a Gaussian smearing of 0.2 eV. Each energy had a search for lower electronic states. rev-vdW-DF2's also tested for a magnet, and the other methods have spin only where it found one. In a bond or a structure the slab's atoms are marked (s) and the layer's (l), and z is from the slab's highest atom under the layer alone. Atoms count as bonded within 1.22 times the sum of their covalent radii plus 0.1 Å, and hollows of different stacking aren't told apart. Wavenumbers are with the slab held still, so by the reduced mass the stretch of a bond to one of its atoms is too low, by up to about half where that atom is much the lighter. The layer is held still too, so the stretch of a heavy atom's bond to one of its light atoms can be several times too low. The layer's copies are spectators, and whatever the equation names is added to them. Every structure has that same count, which stay whole on the slab but are arranged anew, and its energy is taken against the layer alone, as its own search arranged it, which needn't be the lowest way. What is added can squeeze the spectators into the rest of a small cell, which can cost more than on a wide face at this coverage. Only a metal atom that is added, bare or in a complex, may bond to spectators, and not if one of its ligands is their like. Any other bond to one counts as another species, and so as another step. Whether such a layer would form, or last at a process's temperature, isn't tested here.", "the_layer_alone_in_rev-vdW-DF2": {"copies_by_their_bonds": {"F to 2 Al": 17, "F to 2 Al and 1 Ta": 3, "F to 3 Al": 2, "F to 1 Al and 1 Ta": 2}, "it_rebuilds_the_face": "It moves atoms of the slab by up to about 1.6 Å."}, "known_errors": ["Against 9 binding energies of H, O and small molecules on Ru, Rh and Ir, derived from measurements, the mean absolute error was 0.33 eV (29% of the mean size) in rev-vdW-DF2, 0.49 (43%) in r²SCAN+rVV10, 0.33 (29%) in optB88-vdW and 0.29 (25%) in RPBE. In rev-vdW-DF2, all of them were too strong. RPBE's error is mostly that of NH₃ and two alkanes, which it binds too weakly or not at all. In rev-vdW-DF2, 7 differences between them of over 0.2 eV (0.61 on average) were 25% off, and 100% had the right sign. So rev-vdW-DF2 missed our pass mark (0.2 eV and 25%, with differences under 50% off and 85% right in sign). Trends between faces are barely tested. No measured case had a halogen, a precursor or a large ligand, or was on Mo or a compound.", "In all 26 whole reactions that were checked against tabulated enthalpies (of metal halides, carbonyls and RuO₄), all four methods put the way from the gaseous precursor to the film too far uphill, by a mean 1.6 to 1.9 eV a molecule (47% to 57% of the mean size). Their spread doesn't show this error, and how it's shared among the steps is unknown.", "That check is of clean faces. Among spectators only two values were checked, water's binding among O on Ru and CO's barrier to burning among O on Rh (with 0.44 of a layer, against the measured 0.5), and the mean absolute error was 0.18 eV (20% of the mean size) in rev-vdW-DF2, 0.33 (37%) in r²SCAN+rVV10, 0.18 (21%) in optB88-vdW and 0.27 (30%) in RPBE. These are too few for a pass.", "A lower arrangement may exist. A fragment that is no step's reactant has seldom had such a start.", "Of 161 random states and tops on covered faces, a search twice as long from another seed found one lower by over 0.1 eV for 29 (18%), by 1.12 eV at most, and only a higher one for 25. It found one for 1 of the 2 that had none.", "In 14 random cases with no spin in the narrower cells, VASP's r²SCAN+rVV10 gave the saddles' heights over their two ends within 0.008 eV of this program's on average (1.0% of their mean size), and 0.04 eV at worst."], "search": "The learned potential PET-MAD relaxed 124 starts, and then 96 changes to the lowest. Some were set aside, as one of the slab's atoms left its site (38 starts); a spectator rose out of contact with the slab (3 starts); it broke up (2 starts). Another learned potential relaxed the lowest again. DFT relaxed 3 of the proposed structures.", "reaction": "Al(solid) + 2 CH4(g) → Al(CH3)2* + H2(g)", "its_energy_eV": {"covered": {"rev-vdW-DF2": 0.08, "r²SCAN+rVV10": 0.04, "optB88-vdW": -0.2, "RPBE": 0.7, "range": "0.90 eV, 353% of their mean size (0.28 eV without RPBE)", "signs": "differ"}, "clean": {"rev-vdW-DF2": 0.68, "r²SCAN+rVV10": 0.72, "optB88-vdW": 0.55, "RPBE": 1.28}}, "rise_from_the_clean_face_eV": {"rev-vdW-DF2": -0.6, "r²SCAN+rVV10": -0.69, "optB88-vdW": -0.76, "RPBE": -0.58, "range": "0.18 eV, 27% of their mean size (0.16 eV without RPBE)", "signs": "agree"}, "in_rev-vdW-DF2": {"bonded": "no bond to the slab; Al to a spectator's F (×2)", "bonded_on_the_clean_face": "Al to 4 Al and 1 Ta", "bonds_to_the_slab_Å": "none, and the nearest contact is 3.37 Å", "own_bonds_Å": {"Al1–C2": 1.94, "C2–H3": 1.1, "C2–H4": 1.1, "C2–H5": 1.1, "Al1–C6": 1.95, "C6–H7": 1.1, "C6–H8": 1.1, "C6–H9": 1.1}, "bader_charge_e": 0.94, "bader_charges_e": {"Al1": 2.38, "C2": -0.73, "H3": 0.01, "H4": 0.01, "H5": 0.0, "C6": -0.72, "H7": -0.0, "H8": 0.0, "H9": -0.01}, "work_function_eV": {"the_layer_alone": 5.53, "with_it": 5.49}, "wavenumbers_cm-1": "73 85 115 139 157 165 182 292 308 587 594 608 691 713 719 1205 1206 1401 1405 1410 1411 2934 2940 2991 3001 3025 3027", "to_the_nearest_spectators_Å": ["Al1–F(l) 1.84", "Al1–F(l) 1.84", "H9–F(l) 2.66"], "structure_Å": "Al1 0.00 0.00 2.35; C2 0.74 1.62 3.11; H3 0.00 2.43 3.18; H4 1.61 2.02 2.56; H5 1.08 1.42 4.13; C6 -1.09 -1.27 3.34; H7 -1.99 -0.77 3.73; H8 -0.54 -1.65 4.23; H9 -1.42 -2.15 2.78; F(l) 1.34 -0.86 1.42; F(l) -0.78 0.17 0.68; F(l) -1.78 -4.33 1.30"}, "notes": ["Al(CH3)2* is bound differently on the clean face (Al to 4 Al and 1 Ta), so the two faces' values are of unlike states."], "doubts": ["Some of these results are doubtful; see the notes after them."], "notes_on_the_results": {"doubts": ["Al(CH3)2*, with the layer, moves an atom of the slab by about 2.22 Å, so it doesn't simply lie on the face as that was cut.", "The layer itself may not last. In rev-vdW-DF2 a structure of it in which one of the slab's atoms left its site lay 0.58 eV lower, and was set aside."]}, "run_times": ["a search for a fragment's layers with the learned potential PET-MAD (114 atoms): 6,255 s on 16 vCPUs (AMD EPYC).", "anneals by molecular dynamics, and relaxations with a learned potential, and not DFT (108 atoms): 144 s on one shared H100.", "relaxations with a learned potential, and not DFT, 2 runs (108 to 117 atoms): 2 s each on one shared H100.", "rev-vdW-DF2 relaxation of a slab in our DFT code, 8 runs (108 to 117 atoms): 128 to 580 s each on 16 vCPUs (AMD EPYC, Intel Xeon).", "rev-vdW-DF2 single point on a slab in our DFT code, with a search for lower electronic states, 6 runs (108 to 117 atoms): 47 to 805 s each on 16 vCPUs (AMD EPYC, Intel Xeon).", "a search for a fragment's poses with the learned potential PET-MAD (93 atoms): 493 s on 16 vCPUs (Intel Xeon).", "a search for a fragment's poses among spectators with the learned potential PET-MAD (117 atoms): 1,938 s on 16 vCPUs (Intel Xeon).", "r²SCAN+rVV10 single point on a slab in our DFT code, with a search for lower electronic states, 3 runs (108 to 117 atoms): 272 to 428 s each on 16 vCPUs (Intel Xeon).", "optB88-vdW single point on a slab in our DFT code, with a search for lower electronic states, 3 runs (108 to 117 atoms): 62 to 107 s each on 16 vCPUs (AMD EPYC, Intel Xeon).", "RPBE single point on a slab in our DFT code, with a search for lower electronic states, 3 runs (108 to 117 atoms): 40 to 172 s each on 16 vCPUs (AMD EPYC, Intel Xeon).", "rev-vdW-DF2 force constants of an adsorbate by finite differences in our DFT code, 2 runs (117 atoms): 990 to 1,446 s each on 16 vCPUs (Intel Xeon)."]}